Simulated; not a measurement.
{"formula": "Sc2Se3", "space_group": "R-3", "property": "band gap under pressure", "method": {"name": "r²SCAN, from cells of slightly less and more volume with the shape and atoms relaxed, at 0 K", "program": "dft", "known_error": "In our tests of r²SCAN on nine mostly stiff crystals without moments, the gap's dE/d ln V was on average 1.0 eV from the measured one and its dE/dP 7 meV per GPa, though a soft crystal's error per GPa can be many times that."}, "notes": ["The remaining notes are on the crystal's structure and ground state.", "The gap in r²SCAN is typically 20 to 30% too narrow, by our tests."], "caution": "The crystal's structure or ground state is in some doubt; see the notes after the results.", "structure": {"cell": {"a": 6.688, "c": 19.092}, "sites": [["Sc", "3a", 0, 0, 0], ["Sc", "3b", 0, 0, 0.5], ["Sc", "6c", 0, 0, 0.1778], ["Se", "18f", 0.0086, 0.3516, 0.7531]], "relaxed_in": "r²SCAN", "starting_structure": "a calculated one from the Open Quantum Materials Database"}, "values": {"gap_slope_with_pressure_meV_per_GPa": -38.7, "gap_slope_with_log_volume_eV": 2.1, "least_direct_gap_slope_with_log_volume_eV": 2.24, "hydrostatic_bulk_modulus_GPa": 54.2}, "ground_state": {"method": "r²SCAN", "program": "dft", "energy_above_hull_meV_per_atom": 18, "band_gap_eV": 1.31, "magnetic_order": "none"}, "notes_on_the_results": {"notes": ["With 2% less and more volume (steps of 0.02 in ln V), and the shape and atoms relaxed, the pressure changes by +1.13 and −1.04 GPa, which is a bulk modulus of 54.2 GPa. Each 1% of volume changes a by 0.32% and c by 0.36%.", "The r²SCAN gap changes by −44 meV when squeezed and by +40 meV when stretched, so dE/d ln V is 2.10 eV and dE/dP is −38.7 meV per GPa.", "The least direct gap changes by −47 meV when squeezed and by +42 meV when stretched, so its dE/d ln V is 2.24 eV and its dE/dP is −41.2 meV per GPa.", "The remaining notes are on the crystal's structure and ground state.", "The crystal lies 18 meV per atom above another structure of this formula, one from the Materials Project in space group Fddd."]}, "run_times": {"this_property": ["r²SCAN relaxation in a fixed cell, 5 runs (10 atoms, 196 k-points): from 6 s (1 step) to 27 s (4 steps) on 16 vCPUs (AMD EPYC), summing to 66 s.", "r²SCAN single point with band energies, 3 runs (10 atoms, 50 k-points, bands at 40 k-points): 13 to 14 s each on 4 vCPUs (AMD EPYC), summing to 40 s.", "Together these used 20 vCPU-minutes."]}}